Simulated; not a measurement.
{"property": "local vibrational modes of a defect", "host": "bulk hexagonal BN", "formula": "BN", "defect": "C on a site of B paired with a vacancy of B", "symbol": "C_B–v_B", "charge": "0", "space_group_of_the_host": "P6_3/mmc", "series": ["Local modes of C on a site of B paired with another defect, in bulk hexagonal BN", "Local modes of C_B–v_B in bulk hexagonal BN, by charge", "Local modes of C_B–v_B(0) across hosts"], "method": "Every value is calculated by DFT, and not measured, in the plane-wave PAW program VASP 6.6.1, and is in the meta-GGA r²SCAN unless it's under another method's name. The cell has 96 sites, on the measured lattice (Wyckoff, Crystal Structures, volume 1, 1963), with one mean-value k-point, a cutoff of 500 eV and the PAW files B_GW, C_GW_new and N_GW_new. Each run began with a rough one in PBEsol. The form and spin that it starts from were the lowest at this charge in HSE06, in a search of many sites, shapes and spins in our DFT code, on an earlier build, in which this charge is stable for some Fermi levels. That leaves out states whose carrier spreads into the host's bands. Such a search misses a lower form in about 4% of cases. r²SCAN relaxed that start, and moved the light atom (C#1) by ±0.02 Å along three axes. The other force constants began as the perfect supercell's in r²SCAN, with guessed springs for new bonds. Those that a local mode needs were then calculated, by further moves along it, until at least 95% of it lay along calculated moves. That analysis is by our own code. To compare methods, the screened hybrid HSE06 and the GGAs PBEsol and RPBE were each set to relax the defect in that cell, and to move it there along the highest of those modes, up to three (only the highest of a degenerate set), allowing for a small change in their shape. All keep that one lattice. Each method's own would change its values. There is no dispersion term, spin–orbit coupling, temperature or zero-point expansion of the lattice.", "lab_check": "For modes of heavier atoms, r²SCAN passed a check against 45 measured lines in semiconductors, with none in an oxide. It found no mode for one. Its harmonic values of the rest were 2.0% off on average and 9% at worst, and its changes between defects in one host were 8% off, with the right sign in 269 of the 270 that were over 3%. HSE06 was about 2% off, and PBEsol and RPBE 3 to 4% too low. Over both H and heavier atoms, 45 isotope shifts were 4.6% off. Most of the measured lines were read in abstracts, reviews and tables, and no mode in a gap of the host's bands was among them.", "known_error": "In 95 defects in oxides, nitrides and other crystals with wide gaps, a cell of about twice this size changed local modes by 0.5% on average and 2.6% at most, but for one that relaxed otherwise. A 2×2×2 k-mesh changed those of about 120 defects by 0.2% on average and 3% at most. Harder PAW files at 950 eV changed 115 defects' modes by 0.5% on average and 7% at most. Moving every atom changed three defects' by at most 0.2%. A mode near a band's edge can count as local in one cell and not in another, and one can be missed if it's weakly localised, above all in a gap, or if it lies mostly on a displaced neighbour. Under 1,000 cm⁻¹ HSE06's values, which come from its forces, are now and then rough. ", "definitions": "A local mode here lies outside the perfect crystal's phonon bands (over 1% above their top, or in a gap and 2.5% clear of them), and has at least 30% of its kinetic energy on the light atoms and their neighbours. The defect's other atoms may have modes of their own, which are given apart, and only where they were calculated and lie over 2% above the bands. The point group is that of the atoms within about 3 Å of the defect, to 0.05 Å. Modes that it makes degenerate are given as one, at their mean, since the cell's shape and its k-points can split them, and can lower the point group too. Wavenumbers are harmonic unless they're called anharmonic, and are for each element's commonest isotope. Whether a mode shows in infrared absorption or Raman scattering isn't calculated. A light atom's force constants and own wavenumbers are with every other atom held, along its three principal axes, and aren't lines of a spectrum. Its quartiles are those of the wavenumbers among which its kinetic energy along that axis is shared once all atoms move. Inside the host's bands these are rough, since they rest mostly on the perfect crystal's force constants, and are no sharp lines. A small v is a vacancy.", "structure_in_r²SCAN": {"shape": "One C lies on a 3-fold site of B, with 3 N at 1.30 to 1.40 Å. A 3-fold site of B is empty, 2.50 Å from the C.", "point_group": "Cs", "atoms_Å": {"C#1": "0.000 0.000 0.000", "N#2": "-1.128 -0.650 0.000", "N#3": "1.226 -0.676 0.000", "N#4": "0.037 1.403 0.000", "B#5": "1.247 -2.150 0.000", "N#6": "-2.594 -2.974 -0.006", "N#7": "0.114 -2.944 0.000"}, "largest_force_left_eV/Å": 0.006}, "electrons_in_r²SCAN": {"net_spin_μB": 2, "moments_in_the_atoms'_spheres_μB": {"N#2": 0.24, "N#6": 0.63, "N#7": 0.59}, "least_gap_within_one_spin_at_the_k_point_eV": 1.72, "energies_of_other_net_spins_above_it_unrelaxed_eV": {"0 μB, with every electron paired (opposed spins weren't tried, and may lie lower)": 1.08, "4 μB": 4.18}}, "top_of_the_host's_phonon_bands_in_r²SCAN": "1541 cm⁻¹, from the force constants of a perfect cell of 168 sites. Those lack the long-range field of the longest longitudinal optical waves, which may lie higher, or in a gap. Without that field a gap among the optical bands can also close, and a mode in it then isn't listed.", "local_modes": [{"r²SCAN_wavenumber_cm⁻¹": 1568, "degeneracy": 1, "lies": "2% above the host's phonon bands, but so near them that the longest longitudinal optical waves, which the cell lacks, may reach it", "motion": "It mainly stretches N#2–C#1.", "shares_of_its_kinetic_energy": {"C#1": 0.38, "N#2": 0.23, "B#5": 0.07, "N#7": 0.03, "N#4": 0.02}, "moves_for_a_longest_of_1": {"C#1": "0.91 0.42 0.00", "N#2": "-0.68 -0.25 0.00", "N#3": "-0.12 -0.16 0.00", "N#4": "-0.23 0.03 0.00", "B#5": "0.24 0.36 0.00", "N#6": "-0.04 0.08 0.00", "N#7": "-0.16 -0.21 0.00"}, "changes_of_bonds_with_those_moves": {"C#1–N#2": 1.7, "C#1–N#3": -0.62, "C#1–N#4": -0.42}, "direction_of_C#1's_move": "90° from the c axis", "isotopes_in_r²SCAN": [{"change": "¹³C in place of ¹²C at C#1", "no_value": "It then mixes with other modes, or no longer counts as local."}, {"change": "¹⁵N in place of ¹⁴N at N#2", "no_value": "It then mixes with other modes, or no longer counts as local."}], "by_method_cm⁻¹": {"r²SCAN": 1568, "HSE06": 1599, "PBEsol": 1547, "RPBE": 1547}, "methods'_range_as_%_of_their_mean": 3.3}], "light_atoms_in_r²SCAN": [{"atom": "C#1", "neighbours_Å": {"N#2": 1.302, "N#3": 1.4, "N#4": 1.404}, "principal_axes": [{"axis": "-0.90 -0.44 0.00", "force_constant_eV/Å²": 68.5, "own_wavenumber_cm⁻¹": 1246, "quartiles_cm⁻¹": [640, 1380, 1570]}, {"axis": "-0.44 0.90 0.00", "force_constant_eV/Å²": 51.7, "own_wavenumber_cm⁻¹": 1082, "quartiles_cm⁻¹": [660, 1210, 1280]}, {"axis": "0.00 0.00 1.00", "force_constant_eV/Å²": 20.5, "own_wavenumber_cm⁻¹": 681, "quartiles_cm⁻¹": [670, 750, 790]}]}], "bonds_by_method_Å": {"C#1–N#2": {"r²SCAN": 1.302, "HSE06": 1.297, "PBEsol": 1.311, "RPBE": 1.312}}, "host_crystal": {"primitive_cell_Å": ["2.5040 0.0000 0.0000", "-1.2520 2.1685 0.0000", "0.0000 0.0000 6.6610"], "supercell_matrices": {"96 sites": [[3, 0, 1], [-3, 0, 1], [-2, -4, -1]]}}, "run_times": ["r²SCAN relaxation, force constants and local modes, in VASP, in the small cell (95 atoms): 1,923 s on 16 vCPUs (AMD EPYC).", "HSE06 relaxation and displacements, in VASP, in the small cell (95 atoms): 2,246 s on 32 vCPUs (AMD EPYC).", "PBEsol relaxation and displacements, in VASP, in the small cell (95 atoms): 411 s on 16 vCPUs (AMD EPYC).", "RPBE relaxation and displacements, in VASP, in the small cell (95 atoms): 557 s on 16 vCPUs (AMD EPYC).", "r²SCAN single point at another spin, in VASP, in the small cell, 2 runs (95 atoms): 120 to 157 s each on 16 vCPUs (AMD EPYC)."]}